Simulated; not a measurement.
{"material": "amorphous SiO₂/largely crystalline HfO₂ with an oxide layer of 75% Al and 25% Hg", "family": "dipole layers between amorphous silica and largely crystalline hafnia", "design": {"dopant": "Al", "codopant": "Hg", "share": 25}, "added_cations_1e14_per_cm2": {"Al": 5.44, "Hg": 1.81}, "method": "Learned potentials made this structure. NEP89 quenched the two films, and PET-MAD relaxed them, and then, with every mass set to 25 u, melted the middle of the stack at 5000 K, held it at 3200 K for 4.5 ps, cooled it to 1400 K in 9 ps and then to 100 K, and relaxed it. r²SCAN at 500 eV (PAW, Γ point, dipole correction) then relaxed it for up to 12 steps, towards 0.12 eV/Å. Atoms tagged 0 stayed where the potentials put them, and those tagged 2 moved as one body. The undoped stacks' and crystalline oxides' values were calculated beforehand in the DFT code, with the same PAW files. A threshold shift is the vacuum step of a blank, which is the same stack with a layer of HfO₂, less this stack's.", "check_against_measurements": "This method missed its check: for six elements, differences between mean shifts were 0.32 V off, where 0.25 was allowed and predicting no change gives 0.44. That supports a large change's direction, and not its size. The other quantities are unchecked. Measured with Al alone, in other stacks: +40 mV for each 10¹⁴/cm² (Suarez-Segovia et al., IEEE Electron Device Letters), and +0.12 V for 0.56 nm of its oxide (Zheng et al., IEEE Transactions on Electron Devices, 2022). No measured shift was compared for Hg.", "limits": "There is no silicon channel, gate metal or fixed charge, and the layer was put at the interface by hand. The potentials have no explicit long-range electrostatics. PET-MAD's energies favour large dipoles more than r²SCAN's do, so it probably exaggerates differences between layers. The slab's free faces can set its gap. The melt's height is fixed by an assumed volume for each oxide, which the added thickness mostly repeats.", "note": "This is one small glass. Its step scatters from glass to glass by 0.6 to 1.2 V, depending on the layer, so only the mean of many is a prediction. A state's shares are as the DFT code divides it among the atoms, and another division would give other shares.", "zero_of_the_shifts": "The blank only adds HfO₂ to HfO₂, which should shift nothing, yet its vacuum step lies 0.26 ± 0.05 V from that of the stack with no layer, for an unknown cause. So the zero of these shifts is unsure by about that much, and those from the blank were mostly more negative than the measured ones.", "threshold_shift_of_all_cells_V": {"mean": -0.363, "standard_error": 0.088, "cells": 101, "mean_from_the_stack_with_no_layer": -0.082}, "r2SCAN": {"vacuum_step_hafnia_less_silica_eV": 0.185, "slab_gap_eV": 0.917, "highest_filled_state_shares": {"Si": 0.0, "O": 0.95, "Hf": 0.05, "Al": 0.0, "Hg": 0.0}, "lowest_empty_state_shares": {"Si": 0.03, "O": 0.47, "Hf": 0.02, "Al": 0.01, "Hg": 0.47}, "threshold_shift_V": -1.98, "largest_force_left_eV_per_angstrom": 1.412, "dopants": {"Al": {"effective_coordination_number": 3.94, "oxygen_bond_angstrom": 1.756, "share_of_its_oxygens_on_Si": 0.33, "share_of_its_oxygens_on_Hf": 0.56}, "Hg": {"effective_coordination_number": 2.81, "oxygen_bond_angstrom": 2.204, "share_of_its_oxygens_on_Si": 0.88, "share_of_its_oxygens_on_Hf": 0.25}}, "Si_O_Si_bridges": 42, "oxygens_on_one_Si": 12, "O_O_bonds": 0}, "structure_from_the_learned_potentials": {"cell_angstrom": [10.5, 10.5, 28.0], "elements": "Si O O Si O O Si O O O O O O O O O O O Si Si O Si O O O O Si Si O O Si O O Si Si O Si O Si Si O O O O Si Si O O O O O O O Si Si O O O Si Si Si O O Si O O O Si O O O Si O O O O Hf O O O O Hf O O O O Hf O O O O O O Hf O Hf O O Hf O O O O Hf Hf Hf Hf Hf O Hf Hf Hf Hf O Hf Hf Hf O Hf O O O O Hf O Hf O O O O O O O O O O Hf O O Hf O Hf O O O Al Al Al Al Al Hg O O O O Al O O O O O O Hg", "tags": "0010011010001101100100001001101110110010011110000110110111001001011101011112112111121122221212222122122211212111212211221112211122121222112221121111111111111111111", "positions_angstrom": [[9.808, 4.388, 5.876], [6.827, 3.411, 7.67], [10.118, 6.076, 11.646], [0.954, 9.727, 6.323], [6.502, 7.398, 5.327], [2.705, 7.196, 12.456], [2.946, 4.458, 9.007], [2.878, 5.903, 8.232], [8.819, 7.392, 9.632], [0.759, 0.532, 5.338], [5.803, 4.938, 5.879], [9.678, 7.114, 7.331], [4.813, 5.71, 12.419], [5.123, 10.163, 10.503], [9.866, 4.404, 7.491], [3.423, 8.574, 8.994], [7.802, 5.158, 12.12], [4.779, 7.23, 7.164], [6.358, 0.833, 6.311], [8.75, 0.032, 11.099], [8.28, 4.0, 5.482], [10.03, 7.358, 5.768], [0.396, 3.266, 5.383], [7.738, 0.859, 7.21], [4.832, 6.687, 9.822], [0.888, 8.255, 5.642], [6.811, 3.658, 6.073], [10.31, 6.986, 10.318], [2.742, 9.648, 11.318], [4.859, 0.7, 7.027], [0.057, 4.489, 8.938], [1.066, 9.021, 13.281], [5.931, 1.925, 9.578], [3.263, 0.778, 7.462], [5.808, 3.398, 8.969], [3.311, 4.71, 10.575], [3.914, 7.117, 8.508], [10.159, 9.804, 7.345], [5.862, 1.059, 10.943], [6.037, 6.415, 6.522], [4.265, 3.652, 8.489], [9.9, 3.548, 12.63], [5.968, 4.444, 10.215], [1.511, 3.712, 8.892], [3.785, 6.503, 13.491], [0.844, 1.93, 6.188], [7.196, 6.24, 7.681], [6.655, 10.052, 5.33], [10.175, 5.834, 5.201], [9.883, 0.764, 11.976], [0.502, 6.017, 9.245], [2.39, 1.992, 6.751], [0.79, 8.168, 10.751], [3.615, 9.86, 9.979], [7.415, 8.677, 5.724], [8.569, 9.049, 11.713], [9.509, 4.06, 10.103], [3.182, 0.679, 9.087], [9.21, 0.554, 7.857], [8.287, 7.394, 8.099], [9.282, 4.644, 11.666], [6.299, 2.237, 5.467], [8.869, 8.301, 5.08], [1.817, 8.482, 11.999], [10.222, 1.77, 7.388], [8.111, 5.697, 16.978], [7.361, 0.807, 11.423], [4.782, 5.401, 10.836], [7.6, 8.695, 7.367], [9.032, 0.262, 9.461], [2.43, 9.941, 6.991], [9.528, 5.62, 16.043], [1.806, 3.589, 16.735], [9.356, 6.83, 14.974], [6.146, 0.349, 19.085], [6.23, 9.09, 22.909], [5.354, 2.108, 14.15], [6.176, 2.821, 18.929], [2.731, 9.092, 22.91], [9.538, 4.209, 15.32], [2.718, 2.59, 19.382], [8.036, 1.894, 18.774], [9.579, 3.053, 19.105], [4.476, 6.687, 20.906], [1.486, 9.966, 16.071], [6.527, 5.39, 19.145], [4.474, 2.689, 22.482], [9.728, 6.651, 22.867], [0.978, 9.412, 21.097], [2.728, 3.838, 22.92], [0.729, 1.275, 14.36], [6.225, 1.396, 22.853], [8.609, 1.82, 14.415], [2.728, 0.027, 21.377], [0.97, 1.441, 20.897], [6.23, 0.027, 21.38], [4.474, 1.436, 20.897], [2.72, 7.205, 17.412], [9.729, 0.031, 21.383], [9.73, 9.094, 22.915], [9.777, 5.893, 19.324], [4.479, 9.41, 21.091], [7.978, 1.44, 20.901], [4.48, 7.943, 22.487], [1.039, 3.219, 18.684], [6.574, 9.485, 17.714], [0.975, 2.689, 22.487], [3.157, 5.281, 16.696], [6.223, 3.838, 22.91], [1.014, 6.752, 18.645], [7.997, 6.706, 18.8], [2.087, 1.762, 15.936], [7.981, 7.943, 22.488], [7.72, 2.968, 16.991], [6.226, 5.278, 21.386], [2.727, 5.278, 21.393], [6.235, 4.341, 17.459], [8.138, 0.391, 17.092], [0.979, 7.945, 22.492], [9.726, 1.399, 22.858], [6.417, 3.618, 14.88], [3.129, 10.373, 19.234], [8.951, 8.319, 17.537], [9.728, 5.281, 21.394], [7.981, 6.689, 20.905], [10.197, 10.12, 17.647], [9.407, 0.218, 19.292], [6.654, 8.133, 19.0], [7.979, 4.163, 21.1], [7.982, 9.412, 21.095], [2.163, 5.13, 18.936], [2.728, 6.65, 22.863], [3.582, 0.895, 17.014], [2.724, 1.396, 22.848], [0.977, 4.165, 21.105], [6.231, 6.648, 22.858], [2.882, 9.384, 17.565], [5.152, 6.009, 16.597], [4.473, 4.16, 21.095], [7.976, 2.692, 22.487], [9.725, 3.84, 22.919], [4.346, 1.777, 18.767], [0.67, 1.433, 17.541], [0.974, 6.692, 20.909], [4.775, 8.888, 16.962], [7.973, 0.444, 15.294], [9.992, 1.948, 13.236], [0.561, 10.007, 14.541], [5.343, 7.598, 15.817], [8.654, 8.143, 15.78], [2.248, 2.245, 11.787], [5.154, 1.813, 12.184], [3.494, 2.242, 14.614], [3.141, 5.574, 14.677], [4.681, 7.619, 14.231], [8.099, 3.279, 15.296], [9.358, 9.712, 15.17], [4.351, 3.679, 17.361], [6.27, 0.59, 14.999], [1.002, 8.82, 18.442], [0.353, 5.92, 16.926], [6.946, 8.382, 15.822], [7.782, 7.216, 12.097]]}, "structure_after_r2SCAN": {"cell_angstrom": [10.5, 10.5, 28.0], "elements": "Si O O Si O O Si O O O O O O O O O O O Si Si O Si O O O O Si Si O O Si O O Si Si O Si O Si Si O O O O Si Si O O O O O O O Si Si O O O Si Si Si O O Si O O O Si O O O Si O O O O Hf O O O O Hf O O O O Hf O O O O O O Hf O Hf O O Hf O O O O Hf Hf Hf Hf Hf O Hf Hf Hf Hf O Hf Hf Hf O Hf O O O O Hf O Hf O O O O O O O O O O Hf O O Hf O Hf O O O Al Al Al Al Al Hg O O O O Al O O O O O O Hg", "tags": "0010011010001101100100001001101110110010011110000110110111001001011101011112112111121122221212222122122211212111212211221112211122121222112221121111111111111111111", "positions_angstrom": [[9.808, 4.388, 5.876], [6.827, 3.411, 7.67], [10.216, 6.22, 11.59], [0.954, 9.727, 6.323], [6.502, 7.398, 5.327], [2.734, 7.321, 12.078], [2.957, 4.462, 9.029], [2.878, 5.903, 8.232], [8.788, 7.399, 9.631], [0.759, 0.532, 5.338], [5.803, 4.938, 5.879], [9.678, 7.114, 7.331], [4.934, 5.934, 12.311], [5.164, 10.145, 10.473], [9.866, 4.404, 7.491], [3.431, 8.57, 9.021], [8.071, 5.023, 12.342], [4.779, 7.23, 7.164], [6.358, 0.833, 6.311], [8.749, 0.002, 11.064], [8.28, 4.0, 5.482], [10.03, 7.358, 5.768], [0.396, 3.266, 5.383], [7.738, 0.859, 7.21], [4.904, 6.679, 9.74], [0.888, 8.255, 5.642], [6.811, 3.658, 6.073], [10.313, 7.095, 10.219], [2.717, 9.826, 11.239], [4.859, 0.7, 7.027], [0.076, 4.549, 8.912], [1.123, 9.081, 13.14], [5.948, 1.933, 9.614], [3.263, 0.778, 7.462], [5.822, 3.384, 8.968], [3.367, 4.728, 10.625], [3.914, 7.117, 8.508], [10.159, 9.804, 7.345], [5.88, 1.036, 10.968], [6.037, 6.415, 6.522], [4.265, 3.652, 8.489], [10.499, 3.714, 12.369], [6.035, 4.446, 10.21], [1.514, 3.75, 8.935], [3.84, 6.856, 13.192], [0.844, 1.93, 6.188], [7.196, 6.24, 7.681], [6.655, 10.052, 5.33], [10.175, 5.834, 5.201], [9.925, 0.804, 11.827], [0.524, 6.08, 9.201], [2.39, 1.992, 6.751], [0.757, 8.332, 10.565], [3.655, 9.911, 9.937], [7.415, 8.677, 5.724], [8.622, 9.018, 11.667], [9.497, 4.176, 10.072], [3.217, 0.725, 9.073], [9.21, 0.554, 7.857], [8.287, 7.394, 8.099], [9.491, 4.741, 11.63], [6.299, 2.237, 5.467], [8.869, 8.301, 5.08], [1.791, 8.627, 11.795], [10.222, 1.77, 7.388], [8.103, 6.092, 16.514], [7.37, 0.765, 11.454], [4.882, 5.446, 10.77], [7.6, 8.695, 7.367], [8.991, 0.236, 9.436], [2.43, 9.941, 6.991], [9.51, 5.983, 15.587], [1.807, 3.969, 16.334], [9.353, 7.214, 14.502], [6.105, 0.855, 18.571], [6.217, 9.579, 22.413], [5.149, 2.234, 14.122], [6.23, 3.308, 18.494], [2.719, 9.581, 22.415], [9.448, 4.609, 14.791], [2.756, 3.047, 18.905], [8.062, 2.328, 18.302], [9.55, 3.512, 18.613], [4.464, 7.176, 20.411], [1.496, 10.309, 15.718], [6.495, 5.912, 18.654], [4.462, 3.178, 21.987], [9.715, 7.14, 22.372], [0.965, 9.9, 20.602], [2.715, 4.326, 22.425], [0.764, 1.52, 14.033], [6.213, 1.885, 22.358], [8.592, 2.21, 13.934], [2.716, 0.516, 20.882], [0.958, 1.93, 20.402], [6.217, 0.516, 20.885], [4.461, 1.925, 20.402], [2.717, 7.608, 17.001], [9.717, 0.52, 20.888], [9.717, 9.583, 22.42], [9.751, 6.308, 18.826], [4.466, 9.898, 20.596], [7.966, 1.929, 20.406], [4.467, 8.432, 21.992], [1.021, 3.616, 18.359], [6.435, 10.119, 17.088], [0.963, 3.178, 21.992], [3.115, 5.633, 16.507], [6.21, 4.327, 22.415], [0.928, 7.194, 18.178], [7.982, 7.197, 18.33], [2.011, 2.112, 15.61], [7.968, 8.432, 21.992], [7.688, 3.355, 16.444], [6.214, 5.766, 20.891], [2.714, 5.767, 20.898], [6.279, 4.768, 17.046], [8.236, 0.754, 16.679], [0.966, 8.434, 21.997], [9.714, 1.887, 22.363], [6.222, 3.808, 14.404], [3.171, 10.892, 18.654], [9.223, 8.604, 17.053], [9.716, 5.77, 20.898], [7.969, 7.178, 20.41], [10.23, 10.474, 17.28], [9.418, 0.662, 18.847], [6.75, 8.72, 18.305], [7.966, 4.652, 20.605], [7.97, 9.901, 20.6], [2.147, 5.558, 18.401], [2.716, 7.139, 22.368], [3.746, 1.422, 16.347], [2.711, 1.885, 22.353], [0.965, 4.653, 20.61], [6.219, 7.136, 22.363], [2.88, 9.721, 17.135], [5.098, 6.362, 16.144], [4.461, 4.649, 20.6], [7.964, 3.18, 21.992], [9.713, 4.329, 22.424], [4.386, 2.26, 18.288], [0.68, 1.817, 17.157], [0.962, 7.181, 20.414], [4.716, 9.296, 16.42], [8.064, 0.869, 14.913], [10.056, 2.122, 12.918], [0.577, 10.265, 14.184], [5.367, 7.953, 15.449], [8.696, 8.529, 15.371], [2.198, 4.005, 12.755], [5.136, 1.76, 12.206], [3.211, 2.69, 14.029], [3.052, 5.908, 14.279], [4.62, 8.031, 13.893], [7.978, 3.701, 14.709], [9.354, 10.081, 14.715], [4.376, 4.07, 16.954], [6.329, 0.804, 14.883], [1.072, 9.228, 18.094], [0.358, 6.282, 16.418], [6.983, 8.662, 15.392], [7.96, 7.191, 12.347]]}, "run_times": ["melt and quench of 2 cells with the learned potential PET-MAD, 64 runs (163 atoms): 2,232 to 5,127 s each on 4 vCPUs (AMD EPYC, Intel Xeon).", "r²SCAN relaxation, 123 runs (163 atoms): 96 to 1,731 s each on 16 vCPUs (AMD EPYC, Intel Xeon).", "HSE06 single point, 3 runs (163 atoms): 412 to 767 s each on 16 vCPUs (AMD EPYC, Intel Xeon)."]}